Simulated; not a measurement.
{"formula": "K10SrSi12", "space_group": "I-43m", "property": "refractive index and optical absorption", "method": {"name": "r²SCAN by independent particles, moved to HSE06's gap, without excitons, local fields, phonons or spin–orbit coupling", "program": "dft", "known_error": "In our tests on 54 crystals with direct gaps over 1.2 eV, it missed the refractive index measured below the gap by 3% on average, while Abbe numbers were about a quarter too high, and absorption near the edge was often only half the measured."}, "notes": ["The onsets share the error of HSE06's gap. In our tests on 150 semiconductors to which it gave 1 to 4 eV, HSE06 missed the measured gap by 0.3 eV on average, and was up to about 1 eV too narrow in ionic ones.", "The remaining notes are on the crystal's structure and ground state.", "The gap in r²SCAN is typically 20 to 30% too narrow, by our tests."], "caution": "Some of these results are doubtful; see the notes after them.", "structure": {"cell": {"a": 11.082}, "sites": [["K", "8c", 0.2061, 0.2061, 0.2061], ["K", "12d", 0.25, 0.5, 0], ["Sr", "2a", 0, 0, 0], ["Si", "24g", 0.0799, 0.0799, 0.7555]], "relaxed_in": "r²SCAN", "starting_structure": "a guess, made by putting other elements into a known structure and scaling its cell"}, "values": {"refractive_index_at_long_wavelengths": 2.98, "electronic_permittivity": 8.89, "refractive_index_at_589_nm": 4.0, "abbe_number": null, "onset_of_direct_absorption_at_1_per_μm_eV": 1.79, "onset_above_band_gap_eV": 0.12, "onset_of_direct_absorption_at_10_per_μm_eV": 1.97, "direct_absorption_at_589_nm_per_μm": 15, "efficiency_of_an_ideal_solar_cell_0.5_μm_thick_by_direct_absorption_percent": 25.4}, "ground_state": {"method": "r²SCAN", "program": "dft", "energy_above_hull_meV_per_atom": 104, "magnetic_order": "none"}, "notes_on_the_results": {"notes": ["Every transition is moved up by 0.26 eV, which makes the least direct gap 1.72 eV, as in HSE06. The band gap in HSE06 is 1.66 eV, and without phonons nothing is absorbed between the two.", "The transition across r²SCAN's least direct gap, at N, is forbidden or nearly so: its Kane energy 2|p|²/m is under 0.01 eV. The first transition at that point whose mean Kane energy is 1 eV or more lies 0.54 eV higher.", "Up to 9 eV, the mean ε₂, smoothed by 0.1 eV, has peaks of 13 at 3.1 eV and 16 at 3.9 eV.", "Light of 589 nm lies above the direct gap, so the index there is the real part of a complex one, which we haven't tested and which can change fast with the wavelength. The index doesn't rise from 656 nm to 486, where it is 3.97 and 3.15, so it has no Abbe number.", "Sunlight (AM1.5G) offers 23.6 mA/cm² above the band gap of 1.66 eV, of which a film 500 nm thick on a mirror, with no reflection at its front, absorbs 20.3 by direct transitions. With only the radiative loss of a perfect absorber with that gap, a film's efficiency would be 25.4%.", "The remaining notes are on the crystal's structure and ground state.", "The crystal's relaxation moved far from the starting structure."]}, "run_times": {"this_property": ["HSE06 single point with band energies (23 atoms, 3×3×3 k-mesh, bands at 4 k-points): 52 s on 16 vCPUs (Intel Xeon).", "r²SCAN single point with independent-particle optics (23 atoms, 3×3×3 k-mesh, 199 bands, k·p interpolation between the k-points): 88 s on 4 vCPUs (Intel Xeon).", "r²SCAN single point with independent-particle optics (23 atoms, 3×3×3 k-mesh, 1 k-point for the optics, 41 empty bands): 33 s on 4 vCPUs (Intel Xeon).", "Together these used 22 vCPU-minutes."]}}